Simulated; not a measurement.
{"formula": "LaMg4Ge2", "space_group": "P4_2/mnm", "property": "orbital make-up of the electronic states", "method": {"name": "r²SCAN, with Löwdin's projections of the states", "program": "our DFT code", "known_error": "In our tests on 61 crystals, our DFT code and VASP agreed within 0.05 eV on a centre and 1 point on a share nine times in ten, but another choice of orbitals often changes a share by 10 to 60% of itself, and typically moves a centre by 0.1 eV, or by 0.3 for an early metal's d and 0.7 for a metal's p."}, "notes": ["Our DFT code projects the states on free atoms' orbitals, made orthogonal by Löwdin's method, and our own script averages over energy, so counts and shares are approximate.", "A shell's centre is the mean energy of the middle 80% of its filled states, over all its element's atoms, and its marks are the means around their 10% and 90% points. Its count includes its share of the bonds, so a formally empty shell has one too.", "Energies are from the Fermi level, and states are counted down to −12 eV, or −17 for La 5d, Ge 4s and Ge 4p. A shell may have gaps between its marks, so its centre is a mean and needn't be a level. Weight in a distant band can pull a mark far out, and the centre too.", "Densities of states are of both spins, and are converged to about 5%, except beside narrow peaks and in dips. Those at the Fermi level are averaged over about 0.1 eV, so beside a steep edge they take in its tail.", "The rest of the states lies in shells that aren't named, such as most elements' outer s, or in no orbital, as between the atoms. Most metals' empty p shells aren't projected on, so their neighbours' counts and shares take in part of that weight.", "The d shell of La is wide enough to take in part of the neighbours' states, so its weight in the filled states and at the Fermi level can be too high.", "The f shell of La is empty in the free atom, so its count is mixed in from other states, and its weight in the filled states and at the Fermi level depends much on the projection."], "structure": {"cell": {"a": 8.524, "c": 4.297}, "sites": [["La", "2a", 0, 0, 0], ["Mg", "8i", 0.1603, 0.5912, 0], ["Ge", "4f", 0.2963, 0.2963, 0]], "relaxed_in": "r²SCAN", "starting_structure": "a calculated one from the Alexandria database"}, "values": {"filled_shells": {"La 5d": {"electrons_per_atom": 2.4, "centre_eV": -2.16, "lower_mark_eV": -6.7, "upper_mark_eV": -0.4}, "La 4f": {"electrons_per_atom": 0.2, "centre_eV": -1.59, "lower_mark_eV": -4.3, "upper_mark_eV": -0.2}, "Ge 4s": {"electrons_per_atom": 1.6, "centre_eV": -8.77, "lower_mark_eV": -9.5, "upper_mark_eV": -4.9}, "Ge 4p": {"electrons_per_atom": 3.9, "centre_eV": -2.69, "lower_mark_eV": -4.7, "upper_mark_eV": -1.2}}, "states_at_the_fermi_level_per_eV_per_atom": 0.29, "mean_states_per_eV_per_atom_in_ranges_from_the_fermi_level": {"−1.5 to 0 eV": 0.35, "−0.3 to 0 eV": 0.26, "0 to 0.3 eV": 0.36, "0 to 1.5 eV": 0.56}, "shares_at_the_fermi_level_percent": {"La 5d": 42, "Ge 4p": 15, "La 4f": 4, "Ge 4s": 2, "the rest": 37}, "states_at_the_fermi_level_per_eV_per_atom_of_its_element": {"La 5d": 0.87, "La 4f": 0.078, "Ge 4s": 0.021, "Ge 4p": 0.15}}, "ground_state": {"method": "r²SCAN", "program": "our DFT code", "energy_above_hull_meV_per_atom": 34, "magnetic_order": "none"}, "notes_on_the_results": {"notes": ["Within 1.5 eV of the Fermi level the density of states, per eV and atom and averaged over about 0.1 eV, is highest (1.09) at the upper end of that range. Within 1.5 eV of the Fermi level it is lowest (0.25) at −0.20 eV."]}, "run_times": {"this_property": ["Our DFT code, r²SCAN single point with density of states (14 atoms, 128 k-points, 960-point k-mesh for the density of states): 26 s on 16 vCPUs (AMD EPYC)."]}}